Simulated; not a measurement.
{"material": "amorphous Al₆₄B₂₁Zr₁₅ oxynitride with 14% N", "family": "silicate glasses and oxynitrides", "design": {"base": "Al", "second": "B", "second_percent": 21, "third": "Zr", "third_percent": 15, "fourth": null, "fourth_percent": 0, "nitrogen": 14}, "nominal_atomic_percent": {"Al": 25.89, "B": 8.5, "N": 8.34, "O": 51.21, "Zr": 6.07}, "method": "One cell of this glass, which learned potentials quenched from the melt and DFT then relaxed. One cell's values scatter about the glass's. Springs kept the hot anions from pairing. So fast a quench leaves more disorder than a real glass has, and the composition may really crystallise or unmix. VASP then calculated the cells in r²SCAN+rVV10 at one k-point, without spin. A cell counts as relaxed if no force is over 0.15 eV/Å. A learned potential proposes how the ions follow a strain or a field, and directions in which it slides are pinned. That can leave one cell's modulus a fifth too high. The moduli are Voigt's averages, an upper bound. Neighbours are counted within 1.32 times the cation's usual distance to its three nearest anions, and their means are over the cations. The mean bond length averages each kind of bond's median. The formation energy is from the elements' crystals and molecules, whose runs had their own cutoff and k-meshes, with no correction. The electrons' responses are plain r²SCAN's. The spectrum is of independent electrons on a finer mesh, with the empty bands raised by HSE06's shift. Tauc's line is fitted where α is 30,000 to 200,000 per cm, and no gap is given where it ends well below the cells' lowest transitions. The index is at 633 nm, from ε∞ in a finite field, with that spectrum's dispersion.", "check_against_measurements": {"summary": "Against measurements on dense films and bulk glasses of oxides and oxynitrides, this method's mean error, and its root-mean-square error in a change, were: density 1% low and 5% (45 cases); Young's modulus 18% low and 21% (29 cases); index 1% high and 3% (34 cases); dielectric constant κ 3% low and 37% (76 cases); Tauc gap 13% low and 23% (31 cases, and 1 with no value). Over amorphous materials of all sorts, they were 1% high and 2% for 50 bond lengths, and 1% high and 13% for 53 coordination numbers. No formation energy or thermal conductivity was compared.", "properties": {"density": {"bar": "met", "least_change_taken_as_resolved": "12%"}, "Young's modulus": {"bar": "missed, with an error in a change of 21% (23% among films), against a bar of 11% and 64% for predicting no change", "least_change_taken_as_resolved": "26%"}, "refractive index": {"bar": "missed, with an error in a change of 4.1% among films, against a bar of 3.5% and 19% for predicting no change", "least_change_taken_as_resolved": "7%"}, "dielectric constant κ": {"bar": "missed, with an error in a change of 37% (45% among films), against a bar of 15% and 90% for predicting no change", "least_change_taken_as_resolved": "57%"}, "Tauc gap": {"bar": "missed, with an error in a change of 23%, against a bar of 9% and 39% for predicting no change", "least_change_taken_as_resolved": "26%"}, "mean bond length": {"bar": "missed, with an error in a change of 2.7% among films, against a bar of 2% and 22% for predicting no change", "least_change_taken_as_resolved": "4%"}, "mean coordination number": {"bar": "missed, with an error in a change of 13% (15% among films), against a bar of 10% and 69% for predicting no change", "least_change_taken_as_resolved": "17%"}}}, "caution": "Some of these results are doubtful; see the notes after them.", "atoms_in_the_cell": {"Al": 26, "B": 8, "N": 8, "O": 51, "Zr": 6}, "density_g_per_cm3": 3.473, "youngs_modulus_gpa": 149.889, "mean_coordination": 4.5, "mean_bond_length_angstrom": 1.837, "formation_energy_ev_per_atom": -2.872, "static_dielectric_constant": 10.27, "refractive_index": 1.818, "tauc_gap_ev": 4.727, "bulk_modulus_gpa": 107.107, "shear_modulus_gpa": 59.162, "electronic_dielectric_constant": 3.228, "hse06_gap_between_levels_at_gamma_ev": 4.868, "failures": [], "structure_from_the_learned_potential": {"cubic_cell_side_angstrom": 10.281, "positions_angstrom": {"Al": [[2.302, 1.018, 2.3], [5.057, 6.402, 9.699], [3.98, 3.29, 2.119], [6.304, 0.394, 0.558], [7.474, 6.22, 0.36], [9.831, 7.103, 1.241], [4.999, 5.237, 6.829], [5.698, 3.368, 9.191], [4.629, 5.992, 2.629], [7.747, 3.942, 6.284], [6.978, 6.641, 4.963], [1.689, 5.41, 2.504], [2.765, 10.076, 4.953], [4.468, 7.908, 4.814], [10.183, 9.421, 3.605], [1.872, 6.906, 4.895], [2.863, 2.046, 9.919], [9.637, 7.329, 5.516], [2.159, 8.45, 2.318], [2.752, 4.506, 8.768], [8.052, 7.898, 8.557], [5.569, 0.739, 5.079], [8.76, 4.902, 3.088], [1.184, 9.905, 9.831], [3.898, 0.975, 7.518], [0.283, 3.425, 0.682]], "B": [[6.587, 3.99, 1.121], [9.005, 0.125, 9.154], [4.284, 9.063, 9.344], [5.117, 3.562, 4.598], [9.428, 2.716, 5.251], [8.88, 9.462, 1.037], [9.858, 1.577, 2.007], [7.673, 9.287, 5.059]], "N": [[8.674, 3.542, 4.423], [1.729, 9.969, 3.462], [4.578, 4.943, 8.642], [9.136, 6.917, 9.808], [8.022, 9.7, 8.401], [5.938, 2.444, 4.6], [9.716, 10.01, 0.047], [1.871, 5.172, 4.327]], "O": [[6.631, 7.022, 9.184], [3.915, 7.711, 9.4], [9.031, 9.052, 5.007], [4.498, 9.725, 4.534], [3.259, 4.99, 1.83], [4.862, 4.301, 3.449], [10.087, 4.02, 9.355], [1.652, 1.156, 9.035], [2.927, 1.141, 6.063], [4.339, 3.938, 5.743], [8.791, 7.158, 7.117], [1.879, 6.037, 8.73], [8.66, 2.137, 6.334], [9.234, 1.444, 8.719], [8.991, 2.419, 1.411], [4.122, 2.272, 8.71], [4.27, 6.781, 6.302], [2.67, 8.44, 5.664], [1.146, 8.704, 8.555], [6.623, 5.34, 6.083], [8.425, 6.217, 1.888], [2.22, 9.625, 0.97], [2.878, 2.44, 3.439], [9.323, 4.441, 7.054], [1.962, 3.692, 7.347], [2.098, 3.604, 10.181], [9.552, 8.705, 2.047], [6.144, 1.236, 2.066], [0.166, 4.586, 2.046], [5.04, 9.675, 10.212], [5.324, 3.504, 0.866], [7.161, 4.468, 10.239], [7.219, 0.221, 4.646], [3.312, 7.414, 3.326], [7.21, 3.995, 2.343], [5.527, 0.683, 6.844], [3.685, 9.619, 8.212], [3.506, 1.738, 1.214], [6.522, 1.671, 9.581], [0.523, 7.74, 4.136], [1.274, 6.99, 1.688], [0.871, 1.832, 1.587], [5.618, 6.837, 3.884], [6.824, 8.326, 5.513], [6.703, 3.303, 7.636], [7.548, 9.521, 1.047], [8.605, 6.235, 4.473], [5.595, 6.299, 1.121], [9.437, 0.802, 3.068], [0.9, 6.788, 6.463], [0.477, 2.494, 5.495]], "Zr": [[7.269, 1.245, 7.756], [7.491, 1.992, 3.194], [2.319, 3.438, 5.182], [10.131, 5.918, 8.262], [0.124, 2.756, 7.743], [2.533, 7.735, 7.701]]}}, "structure_relaxed_by_dft": {"cubic_cell_side_angstrom": 10.266, "positions_angstrom": {"Al": [[2.303, 1.025, 2.297], [5.045, 6.393, 9.695], [3.982, 3.279, 2.113], [6.277, 0.398, 0.578], [7.473, 6.214, 0.348], [9.817, 7.094, 1.236], [4.997, 5.23, 6.828], [5.691, 3.354, 9.186], [4.624, 5.977, 2.629], [7.74, 3.926, 6.272], [6.975, 6.631, 4.959], [1.692, 5.394, 2.494], [2.762, 10.062, 4.936], [4.471, 7.898, 4.808], [10.168, 9.41, 3.601], [1.88, 6.9, 4.878], [2.846, 2.04, 9.898], [9.634, 7.317, 5.506], [2.152, 8.436, 2.301], [2.746, 4.504, 8.755], [8.03, 7.887, 8.531], [5.558, 0.736, 5.074], [8.759, 4.898, 3.083], [1.174, 9.884, 9.803], [3.89, 0.968, 7.51], [0.282, 3.421, 0.677]], "B": [[6.583, 3.985, 1.121], [8.988, 0.128, 9.142], [4.263, 9.048, 9.363], [5.121, 3.563, 4.601], [9.428, 2.708, 5.234], [8.865, 9.452, 1.039], [9.835, 1.56, 1.978], [7.673, 9.285, 5.075]], "N": [[8.677, 3.544, 4.414], [1.729, 9.957, 3.444], [4.573, 4.934, 8.638], [9.117, 6.923, 9.789], [8.02, 9.687, 8.376], [5.943, 2.446, 4.63], [9.699, 10.004, 0.052], [1.869, 5.167, 4.316]], "O": [[6.613, 7.01, 9.16], [3.896, 7.692, 9.399], [9.037, 9.053, 5.026], [4.495, 9.711, 4.511], [3.261, 4.978, 1.824], [4.865, 4.288, 3.442], [10.07, 4.021, 9.34], [1.627, 1.162, 9.011], [2.924, 1.134, 6.055], [4.331, 3.943, 5.744], [8.779, 7.146, 7.099], [1.874, 6.031, 8.719], [8.654, 2.138, 6.326], [9.21, 1.454, 8.716], [8.975, 2.418, 1.388], [4.107, 2.27, 8.695], [4.269, 6.779, 6.303], [2.669, 8.432, 5.652], [1.114, 8.698, 8.514], [6.616, 5.318, 6.064], [8.418, 6.203, 1.877], [2.217, 9.597, 0.946], [2.886, 2.433, 3.432], [9.31, 4.44, 7.039], [1.959, 3.697, 7.335], [2.092, 3.6, 10.165], [9.54, 8.689, 2.05], [6.121, 1.244, 2.089], [0.166, 4.576, 2.046], [5.017, 9.649, 10.242], [5.32, 3.492, 0.862], [7.15, 4.463, 10.216], [7.219, 0.236, 4.667], [3.305, 7.402, 3.321], [7.212, 3.991, 2.341], [5.508, 0.658, 6.839], [3.667, 9.616, 8.23], [3.501, 1.731, 1.2], [6.498, 1.654, 9.57], [0.53, 7.736, 4.129], [1.274, 6.97, 1.674], [0.871, 1.831, 1.58], [5.611, 6.817, 3.884], [6.817, 8.315, 5.507], [6.697, 3.297, 7.635], [7.53, 9.521, 1.054], [8.601, 6.232, 4.461], [5.595, 6.286, 1.125], [9.416, 0.794, 3.053], [0.908, 6.774, 6.446], [0.49, 2.472, 5.481]], "Zr": [[7.251, 1.242, 7.732], [7.488, 2.003, 3.198], [2.317, 3.44, 5.179], [10.116, 5.913, 8.249], [0.12, 2.742, 7.738], [2.529, 7.734, 7.688]]}}, "notes_on_the_results": {"known_limit": "Over the 6 cells of amorphous Al₆₄B₂₁Zr₁₅ oxynitride with 14% N, 3 of the 51 B atoms have only two neighbours. The learned potential's fast quench often leaves such atoms, so boron's coordination here, and the properties that depend on it, needn't be a real glass's."}, "run_times": ["melt and quench on the learned potential PET-MAD-S 1.6 (with VASP's single points, to correct its pressure), 6 runs (99 to 101 atoms): 2,576 to 4,483 s each on 4 vCPUs (AMD EPYC, Intel Xeon).", "r²SCAN+rVV10 relaxation in VASP, 6 runs (99 to 101 atoms): 207 to 498 s each on 16 vCPUs (AMD EPYC, Intel Xeon).", "r²SCAN response to a field in VASP, 4 runs (99 to 101 atoms): 538 to 859 s each on 16 vCPUs (AMD EPYC, Intel Xeon).", "r²SCAN+rVV10 force constants in VASP, 4 runs (99 to 101 atoms): 438 to 581 s each on 16 vCPUs (AMD EPYC, Intel Xeon).", "r²SCAN+rVV10 elastic constants in VASP, 6 runs (99 to 101 atoms): 534 to 822 s each on 16 vCPUs (AMD EPYC, Intel Xeon).", "HSE06 levels in VASP, 4 runs (99 to 101 atoms): 117 to 183 s each on 16 vCPUs (AMD EPYC).", "r²SCAN optical spectrum in VASP, 4 runs (99 to 101 atoms): 345 to 392 s each on 16 vCPUs (AMD EPYC, Intel Xeon)."]}